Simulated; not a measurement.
{"formula": "Sc2CoP", "space_group": "P2_1/m", "property": "relaxed structure and formation energy", "method": {"name": "r²SCAN", "program": "dft", "known_error": "On compounds other than oxides and halides in our tests, it missed measured formation enthalpies by 0.06 eV per atom and volumes by 1.6% on average. Its competing phases and elements may have used any of our builds. Put on one zero, their energies agreed within 0.13 meV per atom in nine of ten, but about one magnetic run in fifty ended in another state."}, "notes": ["A learned potential took the relaxation's first steps, and DFT finished it. No distortion of lower symmetry was looked for, except any that an order of spins or orbitals brings, so the crystal may be unstable against one.", "The hull is built from a list of measured and predicted phases of these elements, in the same method. Most of those were relaxed by a learned potential and then loosely by DFT, which in a few left the potential's cell as it was.", "In our tests the cohesive energies of 22 transition metals missed by 0.4 eV per atom on average, and a compound carries its elements' errors in proportion.", "The states at the Fermi level are averaged over about 0.1 eV.", "A label such as Sc1 counts that element's sites, in the structure's order.", "The formation energy is relative to hcp Sc (ferromagnetic in r²SCAN, unlike the real metal; the moments lower that metal by about 40 meV per Sc atom), ferromagnetic fcc Co (lower in r²SCAN than its usual form) and black P (measured enthalpies usually start from red P or else from white P, which lies higher).", "r²SCAN puts the magnetic metals Cr, Fe and Co too low in energy beside many of their compounds, so one that has been made can seem unstable, most of all where that element is among its competing phases. In our tests, the formation energies of CoSb, Co₂P, Zr₂Co, HfCo₂, FeGe, FeSi and Cr₃Si lay about 0.1 to 0.2 eV per atom above measured ones, but those of Pt's alloys with Cr or Fe (CrPt₃, FePt, FePt₃ and Fe₃Pt) lay about as far below.", "This is the lowest state found from 14 collinear starts."], "structure": {"cell": {"a": 5.241, "b": 3.772, "c": 7.112, "beta": 110.59}, "sites": [["Sc", "2e", 0.2164, 0.25, 0.4464], ["Sc", "2e", 0.2196, 0.25, 0.9094], ["Co", "2e", 0.6247, 0.25, 0.2773], ["P", "2e", 0.6568, 0.25, 0.7908]], "relaxed_in": "r²SCAN", "before_relaxation": {"source": "a calculated one from the Alexandria database", "space_group": "P2_1/m", "cell": {"a": 5.249, "b": 3.791, "c": 7.123, "beta": 110.62}, "sites": [["Sc", "2e", 0.2161, 0.25, 0.4447], ["Sc", "2e", 0.218, 0.25, 0.9106], ["Co", "2e", 0.6263, 0.25, 0.2784], ["P", "2e", 0.6576, 0.25, 0.7912]]}}, "values": {"formation_energy_eV_per_atom": -0.897, "energy_above_hull_meV_per_atom": 98, "cohesive_energy_eV_per_atom": 4.94, "band_gap_eV": 0.0, "states_at_fermi_level_per_eV_per_atom": 0.33, "unenhanced_sommerfeld_coefficient_mJ_per_K2_per_mol_of_atoms": 0.79, "density_g_per_cm3": 4.54, "volume_Å3_per_atom": 16.45, "magnetic_order": "none", "dimensions_of_bonding": 3, "is_polar": false, "nearest_neighbours_Å": {"Co–P": 2.34, "Sc–Co": 2.6}, "neighbours": {"Sc1": "4 Co (2 at 2.64, 1 at 2.80 and 1 at 2.90 Å), 3 P (1 at 2.71 and 2 at 2.76 Å) and 7 Sc at 3.24 to 3.37 Å", "Sc2": "3 Co (2 at 2.60 and 1 at 2.73 Å), 4 P (1 at 2.71, 2 at 2.75 and 1 at 2.77 Å) and 7 Sc at 3.29 to 3.55 Å", "Co": "2 P at 2.34 Å (108° apart) and 7 Sc at 2.60 to 2.90 Å", "P": "2 Co at 2.34 Å (108° apart) and 7 Sc at 2.71 to 2.77 Å"}, "shortest_distances_of_other_pairs_Å": {"Co–Co": 3.77}, "lowest_mixture_of_other_formulas": [{"formula": "Sc3CoP2", "space_group": "Pnma", "share_of_atoms": 0.75, "formation_energy_eV_per_atom": -1.227, "structure_is_from": "Alexandria"}, {"formula": "ScCo", "space_group": "Pm-3m", "share_of_atoms": 0.25, "formation_energy_eV_per_atom": -0.295, "structure_is_from": "the Materials Project"}], "energy_above_that_mixture_meV_per_atom": 98}, "notes_on_the_results": {"notes": ["Through its 3 P, Sc1 shares edges with 3 Sc, and corners with 12 Sc (Sc–P–Sc 74 to 154°). Through its 4 P, Sc2 shares edges with 5 Sc, and corners with 14 Sc (Sc–P–Sc 74 to 154°). That count leaves out Co.", "Another structure of this formula, one from Alexandria in space group Amm2, lies 62 meV per atom below the crystal. That structure has a formation energy of −0.958 eV per atom and 16.7 Å³ per atom, and is listed with 4 atoms in its primitive cell. On its own mesh of k-points, that structure's gap is zero in r²SCAN (a full calculation may find another magnetic order, and a gap that differs by about 1 eV)."]}, "run_times": {"relaxation_and_ground_state": ["The learned potential PET-OMat, first guess at the structure, which DFT may not use (8 atoms): 8 s on 4 vCPUs (AMD EPYC).", "r²SCAN single point, 11 runs (8 atoms): from 6 s (240 k-points, light settings) to 19 s (240 k-points, spin-polarised, light settings) on 4 vCPUs, summing to 2.2 min.", "r²SCAN single point, 14 runs: from 8 s (8 atoms, 630 k-points) to 1.7 min (16 atoms, 336 k-points, spin-polarised) on 16 vCPUs, summing to 5.7 min.", "r²SCAN relaxation (8 atoms, 300 k-points, 8 steps): 17 s on 16 vCPUs (Intel Xeon).", "r²SCAN single point with band energies (8 atoms, 324 k-points, bands at 456 k-points): 8 s on 16 vCPUs (AMD EPYC).", "Together these used 1.8 vCPU-hours."]}}